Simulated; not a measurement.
{"formula": "Ca4TiN4", "space_group": "P-1", "property": "spin–orbit splittings at the band edges", "method": {"name": "r²SCAN with spin–orbit coupling", "program": "dft", "known_error": "In our tests on 11 semiconductors with no atom heavier than tellurium, r²SCAN's split-off energies were typically 5% under the measured ones (in Carrier and Wei, arXiv:cond-mat/0403409), while its gaps are usually too narrow, and its spin splittings have had only one test against measurement (Sakano et al., arXiv:1205.3005)."}, "notes": ["The bands, and so the gap, were made self-consistent with spin–orbit coupling, with no atom moved.", "The crystal has an inversion, which with time reversal keeps every level twofold, so no band's spins are split.", "Coordinates of k are in the reciprocal axes of the conventional cell.", "The remaining notes are on the crystal's structure and ground state.", "The gap in r²SCAN is typically 20 to 30% too narrow, by our tests."], "structure": {"cell": {"a": 5.972, "b": 6.008, "c": 8.957, "alpha": 71.68, "beta": 79.55, "gamma": 67.97}, "sites": [["Ca", "2i", 0.2287, 0.4204, 0.3231], ["Ca", "2i", 0.2358, 0.9542, 0.1063], ["Ca", "2i", 0.2611, 0.7703, 0.5188], ["Ca", "2i", 0.2706, 0.5191, 0.9273], ["Ti", "2i", 0.284, 0.1523, 0.7435], ["N", "2i", 0.0295, 0.2916, 0.8898], ["N", "2i", 0.1186, 0.1674, 0.5718], ["N", "2i", 0.482, 0.3649, 0.696], ["N", "2i", 0.487, 0.824, 0.8639]], "relaxed_in": "r²SCAN", "starting_structure": "a measured one from the Crystallography Open Database"}, "values": {"r²SCAN_gap_without_the_coupling_eV": 1.94, "r²SCAN_gap_with_the_coupling_eV": 1.94, "valence_top_at": "zone-boundary point k = (0.5, 0.5, 0)", "conduction_bottom_at": "Γ", "valence_spin_splitting_meV": 0, "valence_spin_splitting_coefficient_α_eV_Å": 0, "conduction_spin_splitting_meV": 0, "conduction_spin_splitting_coefficient_α_eV_Å": 0}, "ground_state": {"method": "r²SCAN", "program": "dft", "energy_above_hull_meV_per_atom": 0, "magnetic_order": "none"}, "notes_on_the_results": {"notes": ["Without the coupling, neither edge is a threefold level that lies clear of the other bands, so no split-off energy is given."]}, "run_times": {"this_property": ["r²SCAN+SOC single point with band energies (18 atoms, 32 k-points, with a search for the band edges): 8.7 min on 16 vCPUs (AMD EPYC)."]}}